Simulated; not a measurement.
{"property": "core-level binding energies and their shifts (XPS)", "surface": "bare Ti(0001)", "species": "The face's own top atoms, with nothing added.", "structure_from": "r²SCAN+rVV10 in our DFT code relaxed it.", "series": ["Core levels of the close-packed faces of bare metals, changing the metal"], "slab": "The slab was cut from the bulk crystal, with 4 atomic layers. The lowest 2 are held at the bulk's places. Here its cell has 64 Ti in all, on 1.19 nm². This slab's lowest state is magnetic in r²SCAN+rVV10, and more weakly so in RPBE, which wasn't checked against a measurement.", "definition": "A binding energy is the energy that takes one electron out of that atom's core shell, with the other electrons relaxed and the nuclei held, as in the main line of an X-ray photoelectron spectrum (XPS). It counts from the Fermi level. For a shift from a gas, the clean face's work function is added. A shift is this line less the other, so that a positive one is a higher binding energy. Its initial-state part is the change in the depth of the shell's Kohn–Sham level without a hole, and its final-state part is the rest, which is negative where the hole is better screened. Satellites, multiplets and vibrations are left out.", "method": "Plane-wave PAW DFT in VASP 6.6.1, in r²SCAN, RPBE and PBEsol, all on that one structure, with a cutoff of 450 eV, real-space projectors, Gaussian smearing of 0.15 eV, a Γ-centred 3×3 mesh, and the Coulomb kernel cut off across the vacuum. The PAW file is Ti_sv. Each energy is the difference of two self-consistent total energies, with and without the hole (ΔSCF). The hole is spherical and has no spin, and the rest of the core is frozen. The runs have no spin. The electron goes to the Fermi level. Our own classical correction, for a charge and its mirror image with the calculated dipole, takes out the repulsion of the hole's periodic images. Charges are Bader's, from critic2, and count the hole's own. They're only a rough guide to a shift, since a hole makes its atom's basin swell, and the border between two atoms of one element moves easily. A bond here is a distance within about 0.4 Å of the sum of two covalent radii.", "scale": "The calculation gives only differences, so each functional is made to match one measured line of each element, which no shift depends on: Ti 2p3/2 at 453.8 eV from the Fermi level in titanium (as given by the X-Ray Data Booklet).", "known_errors": "Our lab check was on faces of metals, clean and with atoms or small molecules. r²SCAN missed 19 measured shifts of the substrate's own top atoms by 0.07 eV on average, or 20% of their mean size (RPBE by 0.06 eV and PBEsol by 0.06 eV), and by 0.1 at most, and had the right sign in 15 of the 15 of 0.2 eV or more. It missed 34 binding energies by 0.20 eV on average, or 0.05% (RPBE by 0.26 eV and PBEsol by 0.27 eV), and by 0.7 at most. In a change of those from one species or surface to another it missed by 0.29 eV, or 23% of the changes' mean size. That met our own marks. It had no case like this one, with such a species on this sort of substrate, so these values' errors may be larger. On the molecules by which we chose the PAW files, r²SCAN's shifts differed on average from those of all-electron PySCF, whose whole core relaxes, by 0.09 eV for Ti (3%; 3 molecules; 0.10 eV in the final-state part alone). In tests on Al, Cu or Ru, a line moved by 0.02 eV on average and 0.07 at most with the holes twice as far apart, at the same coverage (6 holes, in PBEsol); by 0.01 eV on average and 0.02 at most with a finer k-mesh (6 holes, in PBEsol); by 0.04 eV on average and 0.14 at most with a cutoff of 600 eV and exact projectors (6 holes, in r²SCAN). At the top of a tall species the holes' distance moved one by 0.11 eV. No thicker slab of a metal was tested. A line also depends on its structure: bonds 0.02 Å shorter moved one molecule's Hf 4f by 0.22 eV.", "substrate": {"about": "Its own lines are of a hole in a supercell of 96 atoms of the bulk crystal, at the slab's calculated lattice. The scales' crystals have lattices of their own, so even a pure metal's line can differ a little from the one that sets its scale.", "binding_energy_eV": {"Ti 2p3/2": {"r²SCAN": 453.73, "RPBE": 453.73, "PBEsol": 453.73}}, "clean_face's_work_function_eV": {"r²SCAN": 4.56, "RPBE": 4.31, "PBEsol": 4.49}}, "lines": [{"line": "Ti 2p3/2", "atom": "Ti1", "which_is": "Ti bonded to 9 Ti", "atoms_like_it_with_itself": 16, "bond_lengths_ang": {"Ti": "2.77 to 2.93"}, "height_over_the_clean_face's_outermost_heavy_atom_ang": 0.0, "binding_energy_eV": {"r²SCAN": 453.67, "RPBE": 453.68, "PBEsol": 453.69}, "shifts": [{"from": "the substrate's own line", "eV": {"r²SCAN": -0.06, "RPBE": -0.05, "PBEsol": -0.04}, "initial-state_part_in_r²SCAN_eV": 0.13, "final-state_part_in_r²SCAN_eV": -0.19}], "in_r²SCAN": {"bader_charge_without_and_with_the_hole_e": [-0.17, -0.77], "correction_for_the_hole's_images_already_included_eV": 0.0}}, {"line": "Ti 2p3/2", "atom": "Ti2", "which_is": "Ti bonded to 12 Ti", "atoms_like_it_with_itself": 16, "bond_lengths_ang": {"Ti": "2.77 to 2.99"}, "height_over_the_clean_face's_outermost_heavy_atom_ang": -2.2, "binding_energy_eV": {"r²SCAN": 453.67, "RPBE": 453.69, "PBEsol": 453.7}, "shifts": [{"from": "the substrate's own line", "eV": {"r²SCAN": -0.05, "RPBE": -0.05, "PBEsol": -0.04}, "initial-state_part_in_r²SCAN_eV": -0.04, "final-state_part_in_r²SCAN_eV": -0.01}], "in_r²SCAN": {"bader_charge_without_and_with_the_hole_e": [0.19, -0.89], "correction_for_the_hole's_images_already_included_eV": 0.0}}], "agreement_of_the_functionals": {"shifts_whose_sign_they_agree_on": 0, "shifts_whose_sign_they_disagree_on": 0, "other_shifts_within_0.1_eV_of_zero_in_one_or_more": 2, "their_mean_span": "0.02 eV, where the shifts are nearly zero"}, "structure": {"about": "In Å, with z along the outward normal. The atoms with lines are numbered, and the slab's nearest atoms follow.", "cell_ang": [[11.71, 0.0, 0.0], [-5.855, 10.141, 0.0], [0.0, 0.0, 17.0]], "atoms": ["Ti1 0.00 0.00 0.00", "Ti2 5.85 -1.69 -2.20", "Ti -1.47 0.84 -2.20", "Ti 7.32 -2.54 0.00", "Ti 1.46 0.85 -2.20", "Ti 0.00 -1.69 -2.20", "Ti 4.39 -2.54 0.01", "Ti 5.86 0.00 0.00", "Ti 4.39 -4.22 -2.20", "Ti 2.93 -1.69 -2.20", "Ti 4.39 0.85 -2.20", "Ti 7.32 -4.23 -2.20", "Ti 7.32 0.84 -2.20", "Ti 8.78 -1.69 -2.20", "Ti 2.93 0.00 0.00", "Ti 1.46 2.54 0.00", "Ti -2.93 0.00 0.01", "Ti -1.46 -2.53 0.00", "Ti -1.46 2.54 0.00", "Ti 1.47 -2.54 0.00", "Ti 4.39 -2.53 -4.66", "Ti 5.85 0.00 -4.66", "Ti 7.32 -2.53 -4.66"]}, "run_times": ["the ground state of a slab in VASP, in PBEsol and then RPBE and then r²SCAN (64 atoms): 5,361 s on 16 vCPUs (AMD EPYC).", "a core hole of a slab in VASP, in PBEsol and then RPBE and then r²SCAN, 2 runs (64 atoms): 3,546 to 4,436 s each on 16 vCPUs (AMD EPYC).", "the ground state of a crystal in VASP, in PBEsol and then RPBE and then r²SCAN (96 atoms): 12,801 s on 16 vCPUs (AMD EPYC).", "a core hole of a crystal in VASP, in PBEsol and then RPBE and then r²SCAN (96 atoms): 8,718 s on 16 vCPUs (AMD EPYC)."]}